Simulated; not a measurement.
{"formula": "HfZrCoCu", "space_group": "Amm2", "property": "magnetic moments under pressure", "method": {"name": "r²SCAN, from cells of slightly less and more volume with the shape and atoms relaxed, at 0 K", "program": "dft", "known_error": "In our tests of r²SCAN on three strongly magnetic metals, the net moment's fall with pressure was within 12% of the measured one in two of them, but three times too small in YFe₂, and in 29 crystals whose d ln m/d ln V was 1 or more, another meta-GGA found no magnetic order in half, and typically differed by a factor of two in the rest."}, "notes": ["The values leave out spin–orbit coupling.", "The remaining notes are on the crystal's structure and ground state.", "r²SCAN puts the magnetic metals Cr, Fe and Co too low in energy beside many of their compounds, so one that has been made can seem unstable, most of all where that element is among its competing phases.", "r²SCAN can give a metal moments that are too large, or that the real one lacks, and can choose the wrong order."], "caution": "Some of these results are doubtful; see the notes after them.", "structure": {"cell": {"a": 4.16, "b": 3.224, "c": 9.947}, "sites": [["Hf", "2a", 0, 0, 0], ["Zr", "2b", 0.5, 0, 0.2829], ["Co", "2b", 0.5, 0, 0.5564], ["Cu", "2a", 0, 0, 0.7199]], "relaxed_in": "r²SCAN", "starting_structure": "a calculated one from the Alexandria database"}, "values": {"log_moment_slope_with_log_volume": 3.03, "hydrostatic_bulk_modulus_GPa": 135}, "ground_state": {"method": "r²SCAN", "program": "dft", "energy_above_hull_meV_per_atom": 79, "magnetic_order": "antiferromagnetic"}, "notes_on_the_results": {"notes": ["With 2% less and more volume (steps of 0.02 in ln V), and the shape and atoms relaxed, in the same magnetic order, the pressure changes by +2.81 and −2.59 GPa, which is a bulk modulus of 135 GPa. Each 1% of volume changes a by 0.29%, b by 0.43% and c by 0.28%.", "The integral of the spin density's size, which is 0.40 μB per atom, changes by −6.17% when squeezed and by +5.94% when stretched, so d ln m/d ln V is 3.03.", "In this method a strain lowers the structure's energy, so it is mechanically unstable, and these results are for it with its symmetry kept."]}, "run_times": {"this_property": ["r²SCAN relaxation in a fixed cell, 6 runs (8 atoms, 648 k-points, spin-polarised): from 29 s (2 steps) to 1.9 min (4 steps) on 16 vCPUs, summing to 6.2 min."]}}